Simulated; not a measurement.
{"material": "amorphous Ti₇₉Ba₂₁ oxide", "family": "optical oxide films and glasses", "design": {"base": "Ti", "second": "Ba", "second_percent": 21, "third": null, "third_percent": 0, "fourth": null, "fourth_percent": 0}, "nominal_atomic_percent": {"Ba": 7.53, "O": 64.16, "Ti": 28.32}, "method": "One cell of this glass, which learned potentials quenched from the melt and DFT then relaxed. One cell's values scatter about the glass's. Springs kept the hot anions from pairing. So fast a quench leaves more disorder than a real glass has, and the composition may really crystallise or unmix. VASP then calculated the cells in r²SCAN+rVV10 at one k-point, without spin. A cell counts as relaxed if no force is over 0.15 eV/Å. A learned potential proposes how the ions follow a strain or a field, and directions in which it slides are pinned. That can leave one cell's modulus a fifth too high. The moduli are Voigt's averages, an upper bound. Neighbours are counted within 1.32 times the cation's usual distance to its three nearest anions, and their means are over the cations. The mean bond length averages each kind of bond's median. The formation energy is from the elements' crystals and molecules, whose runs had their own cutoff and k-meshes, with no correction. The electrons' responses are plain r²SCAN's. The spectrum is of independent electrons on a finer mesh, with the empty bands raised by HSE06's shift. Tauc's line is fitted where α is 30,000 to 200,000 per cm, and no gap is given where it ends well below the cells' lowest transitions. The index is at 633 nm, from ε∞ in a finite field, with that spectrum's dispersion.", "check_against_measurements": {"summary": "Against measurements on dense films and bulk glasses of oxides and oxynitrides, this method's mean error, and its root-mean-square error in a change, were: density 1% low and 5% (45 cases); Young's modulus 18% low and 21% (29 cases); index 1% high and 3% (34 cases); dielectric constant κ 3% low and 37% (76 cases); Tauc gap 13% low and 23% (31 cases, and 1 with no value). Over amorphous materials of all sorts, they were 1% high and 2% for 50 bond lengths, and 1% high and 13% for 53 coordination numbers. No formation energy or thermal conductivity was compared.", "properties": {"density": {"bar": "met", "least_change_taken_as_resolved": "12%"}, "Young's modulus": {"bar": "missed, with an error in a change of 21% (23% among films), against a bar of 11% and 64% for predicting no change", "least_change_taken_as_resolved": "26%"}, "refractive index": {"bar": "missed, with an error in a change of 4.1% among films, against a bar of 3.5% and 19% for predicting no change", "least_change_taken_as_resolved": "7%"}, "dielectric constant κ": {"bar": "missed, with an error in a change of 37% (45% among films), against a bar of 15% and 90% for predicting no change", "least_change_taken_as_resolved": "57%"}, "Tauc gap": {"bar": "missed, with an error in a change of 23%, against a bar of 9% and 39% for predicting no change", "least_change_taken_as_resolved": "26%"}, "mean bond length": {"bar": "missed, with an error in a change of 2.7% among films, against a bar of 2% and 22% for predicting no change", "least_change_taken_as_resolved": "4%"}, "mean coordination number": {"bar": "missed, with an error in a change of 13% (15% among films), against a bar of 10% and 69% for predicting no change", "least_change_taken_as_resolved": "17%"}}}, "atoms_in_the_cell": {"Ba": 8, "O": 64, "Ti": 28}, "density_g_per_cm3": 4.285, "youngs_modulus_gpa": 84.318, "mean_coordination": 6.194, "mean_bond_length_angstrom": 2.216, "formation_energy_ev_per_atom": -3.337, "bulk_modulus_gpa": 65.846, "shear_modulus_gpa": 32.769, "failures": [], "structure_from_the_learned_potential": {"cubic_cell_side_angstrom": 11.023, "positions_angstrom": {"Ba": [[5.905, 0.974, 2.986], [8.023, 4.471, 8.625], [8.371, 7.169, 5.583], [3.983, 2.043, 10.107], [4.705, 7.563, 1.97], [10.204, 3.409, 4.79], [1.855, 8.716, 5.195], [10.262, 3.599, 0.773]], "O": [[10.212, 0.5, 5.757], [1.144, 2.261, 9.865], [5.684, 5.742, 8.97], [4.594, 2.175, 5.649], [2.134, 9.043, 7.943], [6.099, 2.711, 8.112], [3.794, 5.587, 7.005], [9.591, 5.284, 6.699], [5.158, 3.587, 2.507], [11.021, 10.687, 8.473], [5.921, 7.481, 6.599], [0.942, 6.93, 9.183], [8.503, 4.271, 2.656], [4.749, 0.489, 7.972], [4.429, 10.602, 4.671], [1.803, 0.306, 0.885], [2.742, 2.897, 7.464], [6.566, 5.588, 1.329], [0.129, 4.887, 2.871], [4.164, 9.585, 6.797], [2.729, 5.529, 2.378], [8.257, 10.036, 10.368], [1.514, 10.392, 3.2], [2.063, 0.366, 6.141], [6.498, 9.415, 8.618], [10.853, 7.72, 1.238], [0.081, 7.401, 3.716], [4.407, 9.83, 10.389], [2.024, 3.4, 4.527], [1.008, 9.433, 10.529], [0.12, 2.474, 7.294], [2.513, 0.188, 9.18], [6.926, 9.622, 5.03], [6.996, 3.069, 4.412], [8.199, 1.501, 1.247], [7.222, 1.105, 6.398], [3.291, 1.735, 3.025], [2.66, 4.53, 9.511], [10.97, 1.774, 2.674], [6.404, 0.724, 10.221], [8.724, 9.758, 7.134], [8.54, 0.637, 3.753], [4.192, 7.789, 8.777], [8.408, 1.682, 8.962], [7.948, 7.263, 8.276], [4.097, 4.703, 4.65], [9.902, 8.259, 9.626], [4.35, 7.664, 4.618], [9.101, 5.927, 10.854], [2.224, 8.187, 1.935], [6.343, 4.679, 6.403], [6.459, 5.954, 4.125], [3.895, 6.163, 10.918], [0.889, 5.625, 0.48], [6.103, 9.9, 1.49], [9.404, 9.269, 4.458], [10.829, 4.668, 9.001], [1.282, 4.962, 6.703], [8.279, 7.62, 2.306], [10.938, 7.766, 6.997], [10.245, 10.014, 1.977], [10.273, 0.842, 0.0], [2.794, 3.351, 1.124], [6.658, 7.852, 10.709]], "Ti": [[0.897, 0.301, 10.122], [0.533, 8.684, 8.51], [6.653, 1.068, 8.243], [2.634, 5.008, 0.388], [9.53, 0.69, 2.267], [5.155, 5.894, 5.584], [0.013, 5.903, 7.542], [0.41, 0.746, 6.973], [8.472, 10.637, 5.423], [1.151, 9.431, 1.384], [6.828, 4.512, 3.027], [8.462, 0.805, 10.526], [3.719, 9.866, 8.692], [2.816, 4.04, 6.035], [9.794, 8.438, 2.897], [5.24, 9.005, 5.454], [3.881, 0.498, 6.176], [0.949, 6.296, 2.384], [1.221, 3.44, 8.531], [7.698, 6.778, 0.763], [6.213, 9.849, 10.793], [6.246, 2.843, 6.007], [6.091, 7.557, 8.484], [3.41, 3.68, 3.01], [3.902, 5.975, 8.946], [8.407, 9.014, 8.711], [10.693, 6.882, 10.59], [1.716, 1.0, 2.592]]}}, "structure_relaxed_by_dft": {"cubic_cell_side_angstrom": 11.03, "positions_angstrom": {"Ba": [[5.925, 0.977, 3.004], [8.025, 4.494, 8.635], [8.374, 7.146, 5.566], [3.983, 2.058, 10.094], [4.714, 7.555, 1.978], [10.205, 3.378, 4.793], [1.862, 8.734, 5.211], [10.289, 3.593, 0.768]], "O": [[10.223, 0.503, 5.76], [1.134, 2.266, 9.882], [5.683, 5.747, 8.985], [4.558, 2.223, 5.692], [2.132, 9.059, 7.948], [6.068, 2.761, 8.141], [3.814, 5.561, 7.015], [9.617, 5.269, 6.684], [5.153, 3.583, 2.503], [11.026, 10.692, 8.481], [5.923, 7.493, 6.591], [0.964, 6.941, 9.195], [8.507, 4.273, 2.651], [4.763, 0.496, 7.98], [4.433, 10.627, 4.682], [1.807, 0.308, 0.877], [2.73, 2.885, 7.505], [6.551, 5.594, 1.325], [0.127, 4.901, 2.878], [4.162, 9.602, 6.799], [2.735, 5.53, 2.385], [8.274, 10.036, 10.357], [1.524, 10.395, 3.199], [2.065, 0.366, 6.156], [6.502, 9.389, 8.638], [10.842, 7.721, 1.231], [0.09, 7.426, 3.706], [4.414, 9.823, 10.386], [2.035, 3.391, 4.542], [0.992, 9.443, 10.533], [0.112, 2.469, 7.307], [2.513, 0.197, 9.187], [6.929, 9.649, 5.042], [6.976, 3.091, 4.414], [8.2, 1.494, 1.247], [7.201, 1.169, 6.418], [3.301, 1.726, 3.033], [2.654, 4.529, 9.533], [10.98, 1.764, 2.668], [6.418, 0.711, 10.222], [8.729, 9.759, 7.125], [8.544, 0.646, 3.756], [4.188, 7.786, 8.752], [8.403, 1.708, 8.967], [7.944, 7.254, 8.268], [4.096, 4.709, 4.654], [9.907, 8.228, 9.602], [4.351, 7.672, 4.627], [9.104, 5.919, 10.865], [2.22, 8.179, 1.903], [6.368, 4.713, 6.413], [6.452, 5.949, 4.119], [3.887, 6.18, 10.922], [0.898, 5.636, 0.483], [6.112, 9.912, 1.493], [9.423, 9.266, 4.46], [10.84, 4.694, 9.013], [1.303, 4.94, 6.726], [8.273, 7.606, 2.341], [10.964, 7.757, 6.991], [10.251, 10.015, 1.976], [10.274, 0.836, 0.003], [2.764, 3.349, 1.139], [6.682, 7.863, 10.743]], "Ti": [[0.892, 0.304, 10.128], [0.534, 8.668, 8.517], [6.644, 1.123, 8.247], [2.634, 5.005, 0.387], [9.534, 0.688, 2.262], [5.148, 5.91, 5.58], [0.025, 5.897, 7.53], [0.413, 0.743, 6.989], [8.529, 10.608, 5.389], [1.152, 9.44, 1.375], [6.826, 4.509, 3.02], [8.466, 0.803, 10.524], [3.71, 9.871, 8.692], [2.85, 4.012, 6.05], [9.806, 8.424, 2.875], [5.245, 9.026, 5.453], [3.886, 0.513, 6.187], [0.96, 6.299, 2.379], [1.212, 3.443, 8.539], [7.708, 6.773, 0.777], [6.221, 9.85, 10.8], [6.237, 2.88, 6.02], [6.091, 7.551, 8.464], [3.408, 3.676, 3.014], [3.901, 5.982, 8.963], [8.409, 9.018, 8.703], [10.7, 6.868, 10.593], [1.727, 0.997, 2.586]]}}, "run_times": ["melt and quench on the learned potential PET-MAD-S 1.6 (with VASP's single points, to correct its pressure), 6 runs (98 to 100 atoms): 4,464 to 10,446 s each on 4 vCPUs (AMD EPYC, Intel Xeon).", "r²SCAN+rVV10 relaxation in VASP, 6 runs (98 to 100 atoms): 518 to 1,530 s each on 16 vCPUs (AMD EPYC, Intel Xeon).", "r²SCAN response to a field in VASP, 4 runs (98 to 100 atoms): 1,367 to 1,887 s each on 16 vCPUs (AMD EPYC, Intel Xeon).", "r²SCAN+rVV10 force constants in VASP, 4 runs (98 to 100 atoms): 703 to 1,899 s each on 16 vCPUs (AMD EPYC, Intel Xeon).", "r²SCAN+rVV10 elastic constants in VASP, with no result: 1,756 s on 16 vCPUs (Intel Xeon).", "HSE06 levels in VASP, 4 runs (98 to 100 atoms): 202 to 591 s each on 16 vCPUs (AMD EPYC, Intel Xeon).", "r²SCAN optical spectrum in VASP, 4 runs (98 to 100 atoms): 821 to 1,195 s each on 16 vCPUs (AMD EPYC, Intel Xeon).", "r²SCAN+rVV10 elastic constants in VASP, 5 runs (98 to 100 atoms): 1,487 to 3,909 s each on 16 vCPUs (AMD EPYC, Intel Xeon)."]}